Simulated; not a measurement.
{"formula": "CdSb6S8I4", "space_group": "P-1", "property": "orbital make-up of the electronic states", "method": {"name": "r²SCAN+rVV10, with Löwdin's projections of the states", "program": "our DFT code", "known_error": "In our tests on 61 crystals, our DFT code and VASP agreed within 0.05 eV on a centre and 1 point on a share nine times in ten, but another choice of orbitals often changes a share by 10 to 60% of itself, and typically moves a centre by 0.1 eV, or by 0.3 for an early metal's d and 0.7 for a metal's p."}, "notes": ["Our DFT code projects the states on free atoms' orbitals, made orthogonal by Löwdin's method, and our own script averages over energy, so counts and shares are approximate.", "A shell's centre is the mean energy of the middle 80% of its filled states, over all its element's atoms, and its marks are the means around their 10% and 90% points. Its count includes its share of the bonds, so a formally empty shell has one too.", "In our tests against measurement (in arXiv:1505.05245 and arXiv:2007.11150), r²SCAN put the d states of Zn and Cd 1.6 to 3.2 eV too high.", "Energies are from the valence-band top, and states are counted down to −17 eV. A shell may have gaps between its marks, so its centre is a mean and needn't be a level. Weight in a distant band can pull a mark far out, and the centre too.", "The shares of the highest filled and the lowest empty state are means over any states that are degenerate with them. Those within 0.3 eV can differ, since a flatter band nearby can outweigh that state.", "The rest of the states lies in shells that aren't named, such as most elements' outer s, or in no orbital, as between the atoms. Most metals' empty p shells aren't projected on, so their neighbours' counts and shares take in part of that weight.", "These states are calculated without spin–orbit coupling, which would split I 5p and Sb 5p.", "The remaining notes are on the crystal's structure and ground state.", "The gap in r²SCAN+rVV10 is typically 20 to 30% too narrow, by our tests.", "With spin–orbit coupling a gap in r²SCAN+rVV10 is usually too narrow, so it needn't be nearer the real one than the gap without."], "structure": {"cell": {"a": 7.324, "b": 8.867, "c": 8.924, "alpha": 90.83, "beta": 71.47, "gamma": 84.34}, "sites": [["Cd", "1a", 0, 0, 0], ["Sb", "2i", 0.2197, 0.706, 0.2151], ["Sb", "2i", 0.2411, 0.0689, 0.5627], ["Sb", "2i", 0.248, 0.3572, 0.8528], ["S", "2i", 0.0844, 0.689, 0.9815], ["S", "2i", 0.0881, 0.9895, 0.2763], ["S", "2i", 0.0963, 0.3565, 0.6106], ["S", "2i", 0.341, 0.072, 0.8112], ["I", "2i", 0.348, 0.7148, 0.541], ["I", "2i", 0.349, 0.3343, 0.1557]], "relaxed_in": "r²SCAN+rVV10", "starting_structure": "a measured one from the Crystallography Open Database"}, "values": {"filled_shells": {"Cd 4d": {"electrons_per_atom": 10.0, "centre_eV": -7.93, "lower_mark_eV": -8.1, "upper_mark_eV": -7.7}, "Sb 5s": {"electrons_per_atom": 1.9, "centre_eV": -8.04, "lower_mark_eV": -13.2, "upper_mark_eV": -1.2}, "Sb 5p": {"electrons_per_atom": 2.4, "centre_eV": null, "lower_mark_eV": null, "upper_mark_eV": -1.3}, "S 3p": {"electrons_per_atom": 4.6, "centre_eV": -2.61, "lower_mark_eV": null, "upper_mark_eV": -0.7}, "I 5p": {"electrons_per_atom": 5.3, "centre_eV": -1.48, "lower_mark_eV": -3.6, "upper_mark_eV": -0.4}}, "shares_within_0.3_eV_of_the_valence_band_top_percent": {"I 5p": 47, "S 3p": 35, "Sb 5s": 10, "Sb 5p": 7, "the rest": 2}, "shares_within_0.3_eV_of_the_conduction_band_bottom_percent": {"Sb 5p": 59, "S 3p": 15, "I 5p": 9, "Sb 5s": 3, "the rest": 15}, "shares_of_the_highest_filled_state_percent": {"I 5p": 46, "S 3p": 38, "Sb 5s": 11, "Sb 5p": 5, "the rest": 1}, "shares_of_the_lowest_empty_state_percent": {"Sb 5p": 66, "I 5p": 7, "S 3p": 7, "Sb 5s": 2, "the rest": 19}}, "ground_state": {"method": "r²SCAN+rVV10", "program": "our DFT code", "energy_above_hull_meV_per_atom": 0, "magnetic_order": "none"}, "notes_on_the_results": {"notes": ["Part of Sb 5p lies far down, among the s bands, which pull its lower mark down to −11.9 eV, and can pull its centre too, which comes out at −4.13 eV, so neither is given as a value.", "Part of S 3p lies far down, among the s bands, which pull its lower mark down to −6.0 eV, so that isn't given as a value."]}, "run_times": {"this_property": ["Our DFT code, r²SCAN+rVV10 single point with density of states (19 atoms, 36 k-points, 392-point k-mesh for the density of states): 99 s on 16 vCPUs (AMD EPYC)."]}}